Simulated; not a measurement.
{"formula": "GaAl7O12", "space_group": "R-3", "property": "core-level shift in X-ray photoemission", "of": {"line": "Ga 2p", "reference": "gallium, in space group 64"}, "method": {"name": "r²SCAN without spin–orbit coupling, with a core electron taken out of one atom in a supercell of 80 atoms, and the valence electrons relaxed (ΔSCF). Our own script subtracts the reference crystal's result", "program": "VASP 6.6.1, with our DFT code and pydefect 0.10.1 for a charged supercell's images", "known_error": "In our tests on 16 lines of oxides with a gap, 11 shifts were 0.4 to 1.5 eV above the measured ones, by 1.1 on average, and the others, which were Ti's and those of the narrow-gap Bi₂O₂Se, were up to 0.8 below them."}, "notes": ["The hole leaves the supercell charged. The screening part includes a correction of +0.74 eV for its periodic images, with the electrons' permittivity of 3.1 to 3.2 that our DFT code gives in r²SCAN.", "Counted from the valence band's top, as the known error's measurements of such crystals are too, a shift tells as much of that top as of the atom's charge. Counted from the Fermi level, as most spectra are, the line would lie higher by up to that top's real distance from the conduction band. The top is r²SCAN's, whose error differs between kinds of state, so a small shift between two crystals with unlike tops may be the functional's.", "A positive shift is a higher binding energy than the reference's. The initial-state part is from the level's depth in the ground state, and the screening part is positive where the hole is screened less well than in the reference. Satellites, vibrations and surfaces are left out.", "The level's depth is from the crystal's own cell, and the screening part from two runs of the supercell with the same settings, with the hole and without. There the hole's atom is a species of its own, and the others may have softer PAW files.", "The reference was calculated at its measured structure.", "The remaining notes are on the crystal's structure and ground state.", "The gap in r²SCAN is typically 20 to 30% too narrow, by our tests."], "structure": {"cell": {"a": 9.575, "c": 13.056}, "sites": [["Ga", "6c", 0, 0, 0.1435], ["Al", "6c", 0, 0, 0.3511], ["Al", "18f", 0.0017, 0.5011, 0.1475], ["Al", "18f", 0.0024, 0.5004, 0.3514], ["O", "18f", 0.0005, 0.347, 0.7513], ["O", "18f", 0.0025, 0.1565, 0.2523], ["O", "18f", 0.0138, 0.179, 0.5833], ["O", "18f", 0.0139, 0.8276, 0.0815]], "relaxed_in": "r²SCAN", "starting_structure": "an ordered model of a disordered alloy, made by putting other elements into a structure from the Materials Project or the Crystallography Open Database and relaxing it with the learned potential PET-OMat"}, "values": {"binding_energy_from_the_valence_band_top_eV": 1115.25, "binding_energy_shift_eV": -1.15, "initial_state_part_eV": -3.58, "screening_part_eV": 2.43, "counted_from": "the valence band's top", "reference_counted_from": "the Fermi level"}, "ground_state": {"method": "r²SCAN", "program": "our DFT code", "energy_above_hull_meV_per_atom": 8, "magnetic_order": "none"}, "run_times": {"this_property": ["Our DFT code, r²SCAN DFPT permittivity and Born charges with their ground state (40 atoms, 32 k-points, further k-points of its own for the field's response): 16 s on 16 vCPUs (AMD EPYC).", "pydefect, image-charge correction: 2 s on 4 vCPUs (AMD EPYC).", "Its runs, timed or not, include those on its reference."]}}